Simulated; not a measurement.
{"formula": "Cs2PtU3O12", "space_group": "R-3m", "property": "refractive index and optical absorption", "method": {"name": "r²SCAN by independent particles, moved to HSE06's gap, without excitons, local fields, phonons or spin–orbit coupling", "program": "dft", "known_error": "In our tests on 54 crystals with direct gaps over 1.2 eV, it missed the refractive index measured below the gap by 3% on average, while Abbe numbers were about a quarter too high, and absorption near the edge was often only half the measured."}, "notes": ["With an empty 5f shell, the real absorption can begin far under HSE06's gap. UO₃'s begins about 1 eV under it (Wei et al., Chem. Sci. 16, 6744, 2025), and uranyl salts absorb from 2.5 eV (Skrodzki et al., Sci. Rep. 8, 11629, 2018), though our HSE06 gives UO₂F₂ a gap of 5.0 eV. If p, d or f levels of Pt and uranium form a band edge, spin–orbit coupling mixes them, which can brighten a weak or forbidden transition, though not one that parity forbids, and can shrink the spread between polarisations. r²SCAN misplaces the f levels of uranium, so the transitions from or to them are unreliable.", "If this gap lies between the filled and the empty d levels of Pt, excitations within that shell can absorb light far below it.", "The onsets share the error of HSE06's gap. In our three tests on gaps that end in an empty f level, HSE06 without spin–orbit coupling lay 0 to 1.1 eV above the measured optical gap.", "Coordinates of k are in the reciprocal axes of the conventional cell.", "The remaining notes are on the crystal's structure and ground state.", "Where empty 5f levels set the gap, that in r²SCAN can be far narrower than a hybrid functional's, and we haven't tested it against measurement.", "With spin–orbit coupling a gap in r²SCAN is usually too narrow, so it needn't be nearer the real one than the gap without."], "caution": "Some of these results are doubtful; see the notes after them.", "structure": {"cell": {"a": 7.887, "c": 18.059}, "sites": [["Cs", "6c", 0, 0, 0.3716], ["Pt", "3a", 0, 0, 0], ["U", "9d", 0.5, 0, 0.5], ["O", "18h", 0.1201, 0.8799, 0.9385], ["O", "18h", 0.1267, 0.8733, 0.194]], "relaxed_in": "r²SCAN", "starting_structure": "a calculated one from the Alexandria database"}, "values": {"refractive_index_at_long_wavelengths": 2.12, "electronic_permittivity": 4.49, "refractive_index_at_589_nm": 2.21, "refractive_index_at_589_nm_by_polarisation": {"across c": 2.18, "along c": 2.28}, "birefringence_at_long_wavelengths": 0.089, "birefringence_at_589_nm": 0.102, "abbe_number": 16, "onset_of_direct_absorption_at_1_per_μm_eV": 3.41, "onset_above_band_gap_eV": 0.44, "onset_of_direct_absorption_at_10_per_μm_eV": 3.63, "direct_absorption_at_589_nm_per_μm": 0, "efficiency_of_an_ideal_solar_cell_0.5_μm_thick_by_direct_absorption_percent": 1.9}, "ground_state": {"method": "r²SCAN", "program": "dft", "energy_above_hull_meV_per_atom": 0, "magnetic_order": "none"}, "notes_on_the_results": {"notes": ["Every transition is moved up by 1.46 eV, which makes the least direct gap 2.97 eV, as in HSE06. That is also its band gap.", "The transition across r²SCAN's least direct gap, at the zone-boundary point k = (0, 0, 1.5), is forbidden or nearly so: its Kane energy 2|p|²/m is under 0.01 eV. The first transition at that point whose mean Kane energy is 1 eV or more lies 2.63 eV higher.", "Direct absorption that is under 1 per μm, but can still matter in a thick piece, begins at the least direct gap of 2.97 eV.", "Some polarisation reaches 1 per μm at 3.40 eV, and at 3.50 eV all of them do, a spread of 0.10 eV. By axis, it is first reached at 3.40 eV across c and 3.50 eV along c.", "Up to 10 eV, the mean ε₂, smoothed by 0.1 eV, has peaks of 1.1 at 3.7 eV, 4.1 at 4.8 eV, 4.6 at 5.6 eV and 5.1 at 7.4 eV.", "Sunlight (AM1.5G) offers 2.0 mA/cm² above the band gap of 2.97 eV, of which a film 500 nm thick on a mirror, with no reflection at its front, absorbs 0.8. With only the radiative loss of a perfect absorber with that gap, a film's efficiency would be 1.9%.", "Spin–orbit coupling, which is left out, narrows the least direct gap by 0.20 eV, and may move the onsets by as much."]}, "run_times": {"this_property": ["HSE06 single point (18 atoms, 4×4×4 k-mesh): 48 s on 16 vCPUs (AMD EPYC).", "r²SCAN single point with independent-particle optics (18 atoms, 4×4×4 k-mesh, 181 bands, k·p interpolation between the k-points): 85 s on 4 vCPUs (Intel Xeon).", "r²SCAN single point with independent-particle optics (18 atoms, 4×4×4 k-mesh, 1 k-point for the optics, 69 empty bands): 39 s on 4 vCPUs (Intel Xeon).", "Together these used 21 vCPU-minutes."]}}